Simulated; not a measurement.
{"formula": "KAc2(IO6)(O2)", "space_group": "P2/m", "property": "orbital make-up of the electronic states", "method": {"name": "r²SCAN, with Löwdin's projections of the states", "program": "our DFT code", "known_error": "In our tests on 61 crystals, our DFT code and VASP agreed within 0.05 eV on a centre and 1 point on a share nine times in ten, but another choice of orbitals often changes a share by 10 to 60% of itself, and typically moves a centre by 0.1 eV, or by 0.3 for an early metal's d and 0.7 for a metal's p."}, "notes": ["Our DFT code projects the states on free atoms' orbitals, made orthogonal by Löwdin's method, and our own script averages over energy, so counts and shares are approximate.", "A shell's centre is the mean energy of the middle 80% of its filled states, over all its element's atoms, and its marks are the means around their 10% and 90% points. Its count includes its share of the bonds, so a formally empty shell has one too.", "What a shell has below the lowest energy that is counted, as in the 2s bands of N, O and F, is left out, so its count can be short.", "Energies are from the valence-band top, and states are counted down to −12 eV, or −17 for K 3p. A shell may have gaps between its marks, so its centre is a mean and needn't be a level. Weight in a distant band can pull a mark far out, and the centre too.", "The shares of the highest filled and the lowest empty state are means over any states that are degenerate with them. Those within 0.3 eV can differ, since a flatter band nearby can outweigh that state.", "The d shell of Ac is wide enough to take in part of the neighbours' states, so its weight in the filled states can be too high.", "The f shell of Ac is empty in the free atom, so its count is mixed in from other states, and its weight in the filled states depends much on the projection.", "r²SCAN puts the empty f levels of Ac too low, so their share of the lowest empty states can be too high.", "These states are calculated without spin–orbit coupling, which would split I 5p.", "The remaining notes are on the crystal's structure and ground state.", "The gap in r²SCAN is typically 20 to 30% too narrow, by our tests."], "caution": "Some of these results are doubtful; see the notes after them.", "values": {"filled_shells": {"K 3p": {"electrons_per_atom": 6.0, "centre_eV": -12.29, "lower_mark_eV": -12.4, "upper_mark_eV": -12.2}, "Ac 6d": {"electrons_per_atom": 1.0, "centre_eV": -3.12, "lower_mark_eV": -6.1, "upper_mark_eV": -0.8}, "Ac 5f": {"electrons_per_atom": 0.4, "centre_eV": -2.66, "lower_mark_eV": -6.1, "upper_mark_eV": -0.5}, "I 5p": {"electrons_per_atom": 1.4, "centre_eV": -6.33, "lower_mark_eV": -6.7, "upper_mark_eV": -5.8}, "O 2p": {"electrons_per_atom": 4.7, "centre_eV": -2.6, "lower_mark_eV": -5.7, "upper_mark_eV": -0.6}}, "shares_within_0.3_eV_of_the_valence_band_top_percent": {"O 2p": 91, "Ac 6d": 3, "Ac 5f": 2, "the rest": 4}, "shares_within_0.3_eV_of_the_conduction_band_bottom_percent": {"O 2p": 44, "Ac 5f": 4, "Ac 6d": 4, "the rest": 48}, "shares_of_the_highest_filled_state_percent": {"O 2p": 92, "Ac 5f": 2, "Ac 6d": 1, "the rest": 6}, "shares_of_the_lowest_empty_state_percent": {"O 2p": 40, "Ac 5f": 4, "Ac 6d": 2, "the rest": 54}}, "structure": {"cell": {"a": 4.523, "b": 5.438, "c": 7.564, "beta": 105.12}, "sites": [["K", "1a", 0, 0, 0], ["Ac", "2n", 0.3819, 0.5, 0.7149], ["I", "1c", 0, 0, 0.5], ["O", "2m", 0.3181, 0, 0.7176], ["O", "2n", 0.162, 0.5, 0.998], ["O", "4o", 0.1803, 0.2575, 0.3967]], "relaxed_in": "r²SCAN", "starting_structure": "a calculated one from the Alexandria database"}, "ground_state": {"method": "r²SCAN", "program": "our DFT code", "energy_above_hull_meV_per_atom": 34, "magnetic_order": "none"}, "notes_on_the_results": {"notes": ["The highest energy at which K 3p holds most of the states is −12.17 eV, with no empty range between that and the next filled states.", "The rest of the states lies in shells that aren't named, such as most elements' outer s, or in no orbital, as between the atoms. At the conduction-band bottom it is so large that the named shells are a poor description. Most metals' empty p shells aren't projected on, so their neighbours' counts and shares take in part of that weight."]}, "run_times": {"this_property": ["Our DFT code, r²SCAN single point with density of states (12 atoms, 120 k-points, 1,040-point k-mesh for the density of states): 43 s on 16 vCPUs (Intel Xeon)."]}}